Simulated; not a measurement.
{"formula": "Sc2Pt2Ga3Sn", "space_group": "Cm", "property": "Bader charges", "method": {"name": "r²SCAN, with Bader's analysis of the density", "program": "our DFT code", "known_error": "In our tests on over 100 crystals, our DFT code's and VASP's mean charges of an element differed by 0.01 e in the median, and by about 0.3 e at most, in perchlorates, where our DFT code's match a calculation with all the electrons."}, "notes": ["Sites are numbered by element in the order of the structure's list, and are given only where an element's atoms differ by 0.05 e or more.", "A Bader charge is not an oxidation state: in a salt it's usually smaller, and in an alloy it also counts how the atoms share the space.", "Our own script averages the atoms' charges, and gives any maximum of the density on a bond between two like atoms of a non-metal or metalloid to those atoms.", "Electrons between the atoms, as in an electride, count as an atom's unless the density has a maximum there.", "The values leave out spin–orbit coupling.", "The remaining notes are on the crystal's structure and ground state.", "r²SCAN puts grey tin, the reference for Sn, about 0.1 eV per atom too far below white tin, the metal (against the real difference in Mehl et al., arXiv:2010.07168). So a metal's formation energy can be about 0.1 eV too high for each Sn atom, as our fit to measured intermetallics also finds, with a wide scatter. That changes its energy above the hull only where elemental Sn is a competing phase."], "structure": {"cell": {"a": 9.916, "b": 4.266, "c": 6.73, "beta": 90.77}, "sites": [["Sc", "2a", 0, 0, 0], ["Sc", "2a", 0.164, 0, 0.5336], ["Pt", "2a", 0.28, 0, 0.0162], ["Pt", "2a", 0.8722, 0, 0.5379], ["Ga", "2a", 0.4499, 0, 0.7324], ["Ga", "2a", 0.7058, 0, 0.8251], ["Ga", "2a", 0.7228, 0, 0.2234], ["Sn", "2a", 0.4584, 0, 0.3185]], "relaxed_in": "r²SCAN", "starting_structure": "a calculated one from the Open Quantum Materials Database"}, "values": {"mean_charges_e": {"Sc": 1.59, "Pt": -1.72, "Ga": 0.09, "Sn": 0.0}, "charges_of_unlike_sites_e": {"Ga1": 0.01, "Ga2": 0.08, "Ga3": 0.17}, "mean_basin_volumes_Å3": {"Sc": 11.7, "Pt": 24.6, "Ga": 15.9, "Sn": 22.1}}, "ground_state": {"method": "r²SCAN", "program": "our DFT code", "energy_above_hull_meV_per_atom": 39, "magnetic_order": "none"}, "run_times": {"this_property": ["Our DFT code, r²SCAN single point with Bader charges (8 atoms, 600 k-points): 22 s on 16 vCPUs (AMD EPYC)."]}}